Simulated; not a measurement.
{"formula": "BaPt2Sn2", "space_group": "P2_1/m", "property": "optical response and colour of a metal", "method": {"name": "r²SCAN", "program": "dft", "known_error": "In our tests on 21 metals, its reflectance near 633 nm missed the measured one by 4 percentage points in the median, but by 19 to 28 in copper, TiN and AuAl₂, and in an earlier test by 38 in VN."}, "notes": ["The spectrum is that of independent particles, without local fields or spin–orbit coupling. The free electrons' damping isn't calculated, but taken as 0.1 eV. The transitions between bands are smeared by 0.1 eV, and their lifetimes, which would smooth peaks and dips, are left out.", "A reflectance is a flat surface's at normal incidence, and the colour is that of its mirror reflection in daylight. They and ε are means over polarisations. The film is free-standing and has that mean ε, and the sunlight is AM1.5G. The sphere is far smaller than the wavelength, and a value for a range is a mean over photon energy.", "The lowest plasmon is taken as the first energy at which ε₁ rises through zero with an ε₂ under 2, or under 5 if that zero is sharp. The strongest peak of energy loss can lie far higher. Over 8 eV ε₁ often grazes zero, so the plasmon can be many eV wide, and another zero could have counted. Its energy hasn't been tested against measurement."], "values": {"unscreened_plasma_energy_of_free_electrons_eV": 3.87, "least_unscreened_plasma_energy_over_polarisations_eV": 2.83, "polarisation_of_plasmon_and_onset": "in the direction in which the crystal conducts best", "lowest_plasmon_eV": 11.76, "interband_onset_eV": null, "reflectance_percent": {"450 nm": 43, "550 nm": 62, "633 nm": 65, "650 nm": 66}, "permittivity_at_633_nm": {"ε1": -9.8, "ε2": 16}, "interband_ε2": {"0.5 eV": 51, "0.75 eV": 50, "1 eV": 40, "1.25 eV": 32, "1.5 eV": 25, "2 eV": 15, "3 eV": 6.6, "5 eV": 6.9}, "plasmonic_quality_−ε1/ε2_at_633_nm": 0.59, "colour_CIELAB": {"L*": 83, "a*": -3, "b*": 17, "C*": 17}, "sunlight_absorbed_by_an_opaque_piece_percent": 39, "daylight_through_a_10_nm_film_percent": 35, "width_of_hyperbolic_range_eV": 0.0, "absorption_of_a_small_sphere_in_water_um2_per_um3": {"400 to 700 nm": 28, "700 to 1350 nm": 4.8}, "mean_interband_ε2_from_800_to_2500_nm": 39}, "structure": {"cell": {"a": 4.856, "b": 4.75, "c": 10.528, "beta": 92.37}, "sites": [["Ba", "2e", 0.2362, 0.25, 0.2469], ["Pt", "2e", 0.266, 0.25, 0.6259], ["Pt", "2e", 0.8168, 0.25, 0.0048], ["Sn", "2e", 0.3024, 0.25, 0.8866], ["Sn", "2e", 0.7549, 0.25, 0.5009]], "relaxed_in": "r²SCAN", "starting_structure": "a calculated one from the Open Quantum Materials Database"}, "ground_state": {"method": "r²SCAN", "program": "dft", "energy_above_hull_meV_per_atom": 0, "magnetic_order": "none"}, "notes_on_the_results": {"notes": ["The free electrons' plasma energy is 3.87 eV (4.6 along b, 3.9 at 4° from a and 2.8 nearly perpendicular to the ab plane). The plasmon is given for light polarised in the direction in which the crystal conducts best. That polarisation's ε₁ first rises through zero at 3.67 eV, but with an ε₂ of 6.4 that is too damped to count as a plasmon. The lowest zero that is sharp, or has little loss, is the plasmon at 11.76 eV.", "For light polarised in the direction in which the crystal conducts best, the ε₂ of the transitions between bands is already over 1 at 0.3 eV, the lowest energy that is looked at, so no onset is given. A clear window, in which it stays under 1 just above the plasmon, is looked for only where the plasmon lies under 5 eV.", "At 633 nm, depending on the polarisation, the reflectance runs from 64 to 67%, a contrast of 3 points.", "The absorption of a small sphere of it in water has no strong, clear peak between 0.5 and 5 eV. The sphere's plasmon needs ε₁ near −3.5 and a small ε₂.", "From 2.80 eV to 3.66 eV, ε₁ is negative for one polarisation and positive for another, and that is the widest of several such stretches. But to count as hyperbolic it has to be larger in size than ε₂ in both, and no such range is 0.05 eV wide. Within that stretch it comes nearest at 3.06 eV, where ε is −2.0 + 7.6i at 15° from a and 1.4 + 5.5i at 13° from c."]}, "run_times": {"this_property": ["r²SCAN single point with independent-particle optics (10 atoms, 252 k-points, 126-point k-mesh for the optics, 175 bands, k·p interpolation between the k-points): 40 s on 16 vCPUs (AMD EPYC)."]}}